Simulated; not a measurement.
{"formula": "MgCoSn4", "space_group": "I4/mcm", "property": "relaxed structure and formation energy", "method": {"name": "r²SCAN", "program": "dft", "known_error": "On magnetic metals in our tests, it missed measured formation enthalpies by 0.08 eV per atom and volumes by 2% on average. Its competing phases and elements may have used any of our builds. Put on one zero, their energies agreed within 0.13 meV per atom in nine of ten, but about one magnetic run in fifty ended in another state."}, "notes": ["A learned potential took the relaxation's first steps, and DFT finished it. No distortion of lower symmetry was looked for, except any that an order of spins or orbitals brings, so the crystal may be unstable against one.", "The values with spin–orbit coupling rest on a further run, with no atom moved and the spins started along c. All the others leave it out.", "The hull is built from a list of measured and predicted phases of these elements, in the same method. Most of those were relaxed by a learned potential and then loosely by DFT, which in a few left the potential's cell as it was.", "In our tests the cohesive energies of 22 transition metals missed by 0.4 eV per atom on average, and a compound carries its elements' errors in proportion.", "The states at the Fermi level are averaged over about 0.1 eV.", "The formation energy is relative to hcp Mg, ferromagnetic fcc Co (lower in r²SCAN than its usual form) and grey Sn.", "Our list of phases has no other structure of this formula, so none was compared.", "r²SCAN puts the magnetic metals Cr, Fe and Co too low in energy beside many of their compounds, so one that has been made can seem unstable, most of all where that element is among its competing phases. In our tests, the formation energies of CoSb, Co₂P, Zr₂Co, HfCo₂, FeGe, FeSi and Cr₃Si lay about 0.1 to 0.2 eV per atom above measured ones, but those of Pt's alloys with Cr or Fe (CrPt₃, FePt, FePt₃ and Fe₃Pt) lay about as far below. r²SCAN puts grey tin, the reference for Sn, about 0.1 eV per atom too far below white tin, the metal (against the real difference in Mehl et al., arXiv:2010.07168). So a metal's formation energy can be about 0.1 eV too high for each Sn atom, as our fit to measured intermetallics also finds, with a wide scatter. That changes its energy above the hull only where elemental Sn is a competing phase.", "r²SCAN can give a metal moments that are too large, or that the real one lacks, and can choose the wrong order."], "structure": {"cell": {"a": 6.667, "c": 11.729}, "sites": [["Mg", "4c", 0, 0, 0], ["Co", "4a", 0, 0, 0.25], ["Sn", "16l", 0.1591, 0.6591, 0.1413]], "relaxed_in": "r²SCAN", "before_relaxation": {"source": "a calculated one, made by putting other elements into a structure from the Materials Project or the Crystallography Open Database and relaxing it with the learned potential PET-OMat", "space_group": "I4/mcm", "cell": {"a": 6.676, "c": 11.979}, "sites": [["Mg", "4c", 0, 0, 0], ["Co", "4a", 0, 0, 0.25], ["Sn", "16l", 0.1611, 0.6611, 0.1433]]}}, "values": {"formation_energy_eV_per_atom": 0.062, "energy_above_hull_meV_per_atom": 127, "cohesive_energy_eV_per_atom": 3.18, "band_gap_eV": 0.0, "states_at_fermi_level_per_eV_per_atom": 0.29, "unenhanced_sommerfeld_coefficient_mJ_per_K2_per_mol_of_atoms": 0.69, "density_g_per_cm3": 7.11, "volume_Å3_per_atom": 21.72, "magnetic_order": "ferromagnetic", "kind_of_order_is_decided_in_this_method": true, "net_moment_μB_per_formula_unit": 1.04, "formation_energy_with_spin_orbit_eV_per_atom": 0.065, "band_gap_with_spin_orbit_eV": 0.0, "states_at_fermi_level_with_spin_orbit_per_eV_per_atom": 0.31, "dimensions_of_bonding": 3, "is_polar": false, "nearest_neighbours_Å": {"Co–Sn": 2.81, "Mg–Co": 2.93}, "neighbours": {"Mg": "2 Co at 2.93 Å and 8 Sn at 3.01 Å", "Co": "8 Sn at 2.81 Å and 2 Mg at 2.93 Å", "Sn": "2 Co at 2.81 Å, 9 Sn at 3.00 to 3.55 Å and 2 Mg at 3.01 Å"}, "lowest_mixture_of_other_formulas": [{"formula": "Sn", "share_of_atoms": 0.583}, {"formula": "Mg2Sn", "space_group": "Fm-3m", "share_of_atoms": 0.25, "formation_energy_eV_per_atom": -0.26, "structure_is_from": "the Materials Project"}, {"formula": "Co", "share_of_atoms": 0.167}], "energy_above_that_mixture_meV_per_atom": 127}, "notes_on_the_results": {"notes": ["Its electrons could fill whole bands, but these overlap the next by at least 1.46 eV."]}, "run_times": {"relaxation_and_ground_state": ["r²SCAN single point, 5 runs (12 atoms): from 7 s (147 k-points, light settings) to 28 s (147 k-points, spin-polarised, light settings) on 4 vCPUs (AMD EPYC), summing to 77 s.", "r²SCAN single point, 10 runs (spin-polarised): from 13 s (24 atoms, 64 k-points, light settings) to 53 s (48 atoms, 128 k-points) on 16 vCPUs (AMD EPYC), summing to 4.2 min.", "r²SCAN relaxation, 6 runs (spin-polarised): from 15 s (12 atoms, 144 k-points, 6 steps) to 2.9 min (48 atoms, 128 k-points, 4 steps) on 16 vCPUs (AMD EPYC), summing to 5.5 min.", "r²SCAN single point (48 atoms, 128 k-points, spin-polarised): 20 min on 32 vCPUs (Intel Xeon).", "r²SCAN relaxation (48 atoms, 128 k-points, spin-polarised, 6 steps): 42 min on 32 vCPUs (AMD EPYC).", "r²SCAN single point with band energies (12 atoms, 8×8×8 k-mesh, bands at 90 k-points, spin-polarised): 27 s on 16 vCPUs (AMD EPYC).", "r²SCAN single point with density of states (12 atoms, 75 k-points, 600-point k-mesh for the density of states, spin-polarised): 17 s on 16 vCPUs (AMD EPYC).", "r²SCAN+SOC single point with density of states (12 atoms, 75 k-points, 600-point k-mesh for the density of states): 39 s on 16 vCPUs (AMD EPYC).", "Together these used 36 vCPU-hours."]}}